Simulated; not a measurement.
{"material": "Fm-3m CaF₂(110) on P4₂/mnm IrO₂(100)", "what": "A dielectric film's permittivity, and the inverse capacitance of its ideal interface, calculated in r²SCAN+rVV10", "check_against_measurements": "The interface capacitance from this method failed its check against measurements, so it is only an ideal, abrupt interface's and shouldn't be taken for a real device's. On six measured capacitors it did worse than guessing, being about 60 m²/F too low for two of amorphous Al₂O₃, for which sapphire stood in, and from 7 too low to 9 too high for the others. The permittivities were far better than guessing, but also missed the bars that were set beforehand: the static one through a few crystals with soft modes, and the electronic one narrowly.", "cell": {"method": "Both lattices are from r²SCAN+rVV10 in VASP, and the electrode is strained to fit the film. This is the pair's smallest fit, whose faces needn't be those that would grow. The learned potential PET-MAD, with D3's dispersion, relaxed 32 placings and chose the endings and how the two lie. r²SCAN+rVV10 in our DFT code then relaxed the stack to 0.01 eV/Å, within any symmetry that it nearly had, and with the electrode's last 3 Å held where that potential left it. The DFT runs have no spin. It wasn't searched for unstable modes, and nothing tests whether the two would react.", "film": {"bulk_lattice_lengths_A": [5.427, 5.427, 5.427], "atoms": 66, "thickness_between_outer_atoms_A": 20.5, "plane_at_the_interface_before_relaxing": "2 Ca and 4 F"}, "electrode": {"bulk_lattice_lengths_A": [4.47, 4.47, 3.159], "atoms": 54, "thickness_between_outer_atoms_A": 13.4, "plane_at_the_interface_before_relaxing": "3 O", "strain_in_the_plane": "−0.8% and −0.9%"}, "shortest_distance_across": "2.01 Å, from the electrode's Ir to the film's F"}, "definitions": "The permittivity is along the film's normal. For a film of thickness t, 1/C per area is t/(ε ε₀) plus this one interface's inverse capacitance, and a capacitor's other interface adds its own. t counts from where the film would begin if all its atoms had the density of its middle, and each Å by which that plane is moved into the film adds 11.29/ε m²/F. A negative value only means that the film acts thinner than t. The added oxide thickness is the same quantity in Å of SiO₂. The electrode's imperfect screening is included. A small part of that, the Fermi level's rise within its bands, was worked out from its levels outside the program. Here t counts from 0.82 Å above the electrode's highest atom. Our DFT code's own output counts t from the input's dielectric_boundary, midway between the two sides, and lacks that small part, so it prints another value.", "with_relaxed_ions": {"method": "r²SCAN+rVV10, on 5×4 k-points with 0.15 eV of Gaussian smearing. A charged sheet over the film draws in 3×10¹² electrons per cm², and the values come from a straight line through the potential's change in the film. The ions relax in its field, at 0 K, with the film free along its normal and in shear but clamped in its plane. In a first attempt the gate moved an atom by 0.36 Å, so the stack was relaxed more tightly beforehand. That moved atoms up to 0.06 Å from the structure below, and for these values t counts from 0.80 Å above the highest atom under the film.", "program": "Our DFT code (PAW, 500 eV)", "known_error": "The permittivity was a median of 4% from measurements at room temperature, on 39 crystals, but four of the five measured above 30 came out 18 to 110% too high. The inverse capacitance failed its check, and in trials on about 40 stacks a thicker film, a tighter relaxation or an electrode's finer k-mesh moved it by up to 0.8 m²/F, but for one that then fell into another structure.", "warnings": ["Some of these results are doubtful; see the notes after them."], "why_null": "The gate moved an atom by 0.32 Å, which is no longer a linear response. The film is too thin or uneven for one permittivity, which varies by 37% in its middle. The inverse capacitance's own estimated error is 5.9 m²/F.", "errors_from_the_lines_bend_and_any_leak_alone": {"permittivity": 3.0, "inverse_capacitance_m2_per_F": 6.0}, "static_permittivity": null, "inverse_interface_capacitance_m2_per_F": null, "added_oxide_thickness_A": null, "notes_on_the_results": {"warnings": ["The gate stack's results may be inaccurate because the permittivity varies by 37.4% near the middle of the film. Use a thicker film of one material.", "Relaxing the ions changes the inverse capacitance by 74 m²/F. So large a step can come from a soft shift of the whole film, which depends on this cell's own bonding."]}}, "with_frozen_ions": {"method": "r²SCAN+rVV10, on 5×4 k-points with 0.15 eV of Gaussian smearing. A charged sheet over the film draws in 3×10¹² electrons per cm², and the values come from a straight line through the potential's change in the film. The ions are frozen.", "program": "Our DFT code (PAW, 500 eV)", "known_error": "The permittivity was 5% too high on average, against 36 measured crystals. This inverse capacitance wasn't compared with measurements. A k-mesh twice as fine moved it by up to 0.3 m²/F on ten electrodes. VASP repeated it within 0.5 on five of the six stacks that had a value in both codes.", "errors_from_the_lines_bend_and_any_leak_alone": {"permittivity": 0.002, "inverse_capacitance_m2_per_F": 0.06}, "electronic_permittivity": 2.21, "inverse_interface_capacitance_m2_per_F": 5.7, "added_oxide_thickness_A": 2.0}, "bulk_crystal": {"method": "The dielectric response of the film's bulk crystal in r²SCAN+rVV10, along the film's normal, at 0 K and in a fixed cell", "program": "our DFT code", "known_error": "Against measurements, the electronic value was 5% too high on average (41 crystals). The static one was a median of 5% off (43), but up to 60% too high where a mode is soft, and over three times too high in rutile.", "pressure_at_this_lattice_GPa": -0.5, "static_permittivity": 7.05, "electronic_permittivity": 2.2}, "structure": {"about": "As relaxed above. The first 66 atoms are the film's.", "cell_in_the_plane_A": [[0.0, 5.427], [-7.675, 0.0]], "symbols": "Ca F F Ca F F Ca F F Ca F F Ca F F Ca F F Ca F F Ca F F Ca F F Ca F F Ca F F Ca F F Ca F F Ca F F Ca F F Ca F F Ca F F Ca F F Ca F F Ca F F Ca F F Ca F F O Ir O O Ir O O Ir O O Ir O O Ir O O Ir O O Ir O O Ir O O Ir O O Ir O O Ir O O Ir O O Ir O O Ir O O Ir O O Ir O O Ir O O Ir O", "positions_A": "-3.92 5.14 40.13; -2.00 1.00 40.29; -2.00 3.85 40.29; -2.00 2.42 38.45; -3.92 3.77 38.35; -3.92 1.07 38.35; -3.92 5.14 36.43; -2.00 1.07 36.47; -2.00 3.78 36.47; -2.00 2.42 34.56; -3.92 3.78 34.54; -3.92 1.07 34.54; -3.92 -0.29 32.63; -2.00 1.07 32.64; -2.00 3.78 32.64; -2.00 2.42 30.73; -3.92 3.78 30.72; -3.92 1.07 30.72; -3.92 -0.29 28.80; -2.00 1.06 28.83; -2.00 3.78 28.80; -2.00 2.42 26.92; -3.94 3.78 26.89; -3.90 1.06 26.89; -3.91 -0.30 24.96; -1.98 1.02 25.00; -2.00 3.73 25.03; -2.01 2.24 23.16; -3.76 3.65 23.06; -4.18 1.04 23.04; -3.86 5.05 21.21; -1.98 0.20 22.26; -1.95 5.00 19.83; -7.76 5.14 40.13; -5.84 1.00 40.29; -5.84 3.85 40.29; -5.84 2.42 38.45; -7.76 3.77 38.35; -7.76 1.07 38.35; -7.76 5.14 36.43; -5.84 1.07 36.47; -5.84 3.78 36.47; -5.84 2.42 34.56; -7.76 3.78 34.54; -7.76 1.07 34.54; -0.08 -0.29 32.63; -5.84 1.07 32.64; -5.84 3.78 32.63; -5.84 2.42 30.73; -0.09 3.78 30.72; -7.75 1.07 30.72; -7.76 -0.29 28.80; -5.84 1.07 28.80; -5.84 3.78 28.82; -5.84 2.42 26.91; -7.73 3.78 26.88; -0.11 1.06 26.89; -7.76 5.12 24.92; -5.86 1.09 25.06; -5.84 3.83 24.95; -5.82 2.54 23.11; -0.25 3.63 23.04; -7.43 1.02 22.93; -0.14 5.07 21.14; -4.44 1.31 19.91; -5.87 4.14 21.56; -1.65 5.18 6.00; -2.62 1.09 7.01; -0.81 0.95 7.87; -3.35 0.05 8.45; -2.60 3.84 9.28; -1.82 2.23 10.15; -1.82 4.94 10.70; -2.60 1.13 11.56; -0.82 0.93 12.42; -3.38 0.02 12.97; -2.60 3.84 13.82; -1.82 2.24 14.69; -1.81 4.95 15.23; -2.61 1.13 16.09; -0.83 0.93 16.94; -3.40 0.02 17.47; -2.61 3.84 18.34; -1.66 2.42 19.38; -4.21 1.57 6.00; -5.18 2.90 7.01; -3.37 2.75 7.87; -5.91 1.86 8.45; -5.16 0.22 9.28; -4.38 4.04 10.15; -4.37 1.32 10.70; -5.16 2.93 11.56; -3.38 2.73 12.42; -5.94 1.83 12.96; -5.16 0.22 13.82; -4.37 4.04 14.69; -4.38 1.33 15.23; -5.16 2.94 16.11; -3.38 2.72 16.97; -5.96 1.85 17.50; -5.17 0.24 18.36; -4.37 4.06 19.20; -6.77 3.37 6.00; -0.06 4.71 7.01; -5.92 4.56 7.87; -0.80 3.67 8.45; -0.04 2.03 9.28; -6.93 0.42 10.15; -6.93 3.13 10.70; -0.04 4.74 11.56; -5.94 4.54 12.42; -0.82 3.64 12.96; -0.04 2.03 13.82; -6.93 0.42 14.69; -6.93 3.14 15.23; -0.03 4.74 16.10; -5.93 4.56 16.96; -0.82 3.66 17.49; -0.08 2.02 18.32; -6.91 0.51 19.28"}, "notes_on_the_results": {"warnings": ["At the interface, 2 F of the film's atoms lost at least half of their bonds within it."]}, "run_times": ["structure search with the learned potential PET-MAD and D3 (120 atoms): 380 s on 16 vCPUs (AMD EPYC).", "r²SCAN+rVV10 relaxation of the stack in our DFT code (120 atoms): 655 s on 16 vCPUs (AMD EPYC).", "r²SCAN+rVV10 gating of the stack with frozen ions in our DFT code (120 atoms): 772 s on 16 vCPUs (AMD EPYC).", "r²SCAN+rVV10 gating of the stack with relaxed ions in our DFT code, 2 runs (120 atoms): 1,555 to 2,480 s each on 32 vCPUs (AMD EPYC).", "r²SCAN+rVV10 dielectric response of the bulk crystal in our DFT code (3 atoms): 15 s on 16 vCPUs (AMD EPYC)."]}